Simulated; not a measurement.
{"formula": "C6H2Cl3I", "space_group": "P2_1/c", "property": "orbital make-up of the electronic states", "method": {"name": "r²SCAN+rVV10, with Löwdin's projections of the states", "program": "our DFT code", "known_error": "In our tests on 61 crystals, our DFT code and VASP agreed within 0.05 eV on a centre and 1 point on a share nine times in ten, but another choice of orbitals often changes a share by 10 to 60% of itself, and typically moves a centre by 0.1 eV, or by 0.3 for an early metal's d and 0.7 for a metal's p."}, "notes": ["Our DFT code projects the states on free atoms' orbitals, made orthogonal by Löwdin's method, and our own script averages over energy, so counts and shares are approximate.", "A shell's centre is the mean energy of the middle 80% of its filled states, over all its element's atoms, and its marks are the means around their 10% and 90% points. Its count includes its share of the bonds, so a formally empty shell has one too.", "Energies are from the valence-band top, and states are counted down to −12 eV, or −17 for C 2p, I 5p and Cl 3p. A shell may have gaps between its marks, so its centre is a mean and needn't be a level. Weight in a distant band can pull a mark far out, and the centre too.", "The shares of the highest filled and the lowest empty state are means over any states that are degenerate with them. Those within 0.3 eV can differ, since a flatter band nearby can outweigh that state.", "The rest of the states lies in shells that aren't named, such as most elements' outer s, or in no orbital, as between the atoms.", "These states are calculated without spin–orbit coupling, which would split I 5p.", "The remaining notes are on the crystal's structure and ground state.", "In a crystal of molecules, the gap in r²SCAN+rVV10 was typically 35 to 45% narrower than by G₀W₀ in our tests."], "values": {"filled_shells": {"C 2p": {"electrons_per_atom": 2.9, "centre_eV": null, "lower_mark_eV": null, "upper_mark_eV": -1.1}, "H 1s": {"electrons_per_atom": 0.7, "centre_eV": -6.08, "lower_mark_eV": -9.6, "upper_mark_eV": -4.1}, "I 5p": {"electrons_per_atom": 4.9, "centre_eV": -1.6, "lower_mark_eV": -4.7, "upper_mark_eV": -0.2}, "Cl 3p": {"electrons_per_atom": 5.1, "centre_eV": -3.32, "lower_mark_eV": -6.7, "upper_mark_eV": -1.4}}, "shares_within_0.3_eV_of_the_valence_band_top_percent": {"I 5p": 52, "C 2p": 32, "Cl 3p": 14, "the rest": 1}, "shares_within_0.3_eV_of_the_conduction_band_bottom_percent": {"C 2p": 51, "I 5p": 18, "Cl 3p": 10, "H 1s": 2, "the rest": 20}, "shares_of_the_highest_filled_state_percent": {"I 5p": 70, "C 2p": 19, "Cl 3p": 10, "the rest": 1}, "shares_of_the_lowest_empty_state_percent": {"C 2p": 43, "I 5p": 21, "Cl 3p": 11, "H 1s": 2, "the rest": 23}}, "structure": {"cell": {"a": 3.958, "b": 21.425, "c": 9.692, "beta": 100.82}, "sites": [["C", "4e", 0.0165, 0.0727, 0.2534], ["C", "4e", 0.0663, 0.132, 0.3147], ["C", "4e", 0.0931, 0.6828, 0.2623], ["C", "4e", 0.1844, 0.5643, 0.3792], ["C", "4e", 0.2972, 0.6754, 0.3946], ["C", "4e", 0.3394, 0.6158, 0.4509], ["H", "4e", 0.2189, 0.518, 0.4238], ["H", "4e", 0.4184, 0.7154, 0.4515], ["I", "4e", 0.3615, 0.144, 0.5143], ["Cl", "4e", 0.0402, 0.7423, 0.6965], ["Cl", "4e", 0.2026, 0.0074, 0.3389], ["Cl", "4e", 0.4101, 0.1052, 0.884]], "relaxed_in": "r²SCAN+rVV10", "starting_structure": "a measured one from the Crystallography Open Database"}, "ground_state": {"method": "r²SCAN+rVV10", "program": "our DFT code", "energy_above_hull_meV_per_atom": 237, "magnetic_order": "none"}, "notes_on_the_results": {"notes": ["Part of C 2p lies far down, among the s bands, which pull its lower mark down to −12.4 eV, and can pull its centre too, which comes out at −5.87 eV, so neither is given as a value."]}, "run_times": {"this_property": ["Our DFT code, r²SCAN+rVV10 single point with density of states (48 atoms, 63 k-points, 252-point k-mesh for the density of states): 3.4 min on 16 vCPUs (Intel Xeon)."]}}